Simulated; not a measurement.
{"formula": "YScO2(O2)", "space_group": "Cm", "property": "orbital make-up of the electronic states", "method": {"name": "r²SCAN, with Löwdin's projections of the states", "program": "our DFT code", "known_error": "In our tests on 61 crystals, our DFT code and VASP agreed within 0.05 eV on a centre and 1 point on a share nine times in ten, but another choice of orbitals often changes a share by 10 to 60% of itself, and typically moves a centre by 0.1 eV, or by 0.3 for an early metal's d and 0.7 for a metal's p."}, "notes": ["Our DFT code projects the states on free atoms' orbitals, made orthogonal by Löwdin's method, and our own script averages over energy, so counts and shares are approximate.", "A shell's centre is the mean energy of the middle 80% of its filled states, over all its element's atoms, and its marks are the means around their 10% and 90% points. Its count includes its share of the bonds, so a formally empty shell has one too.", "What a shell has below the lowest energy that is counted, as in the 2s bands of N, O and F, is left out, so its count can be short.", "Energies are from the valence-band top, and states are counted down to −12 eV. A shell may have gaps between its marks, so its centre is a mean and needn't be a level. Weight in a distant band can pull a mark far out, and the centre too.", "The shares of the highest filled and the lowest empty state are means over any states that are degenerate with them. Those within 0.3 eV can differ, since a flatter band nearby can outweigh that state.", "The rest of the states lies in shells that aren't named, such as most elements' outer s, or in no orbital, as between the atoms. Most metals' empty p shells aren't projected on, so their neighbours' counts and shares take in part of that weight.", "The d shells of Y and Sc are wide enough to take in part of the neighbours' states, so their weight in the filled states can be too high.", "The remaining notes are on the crystal's structure and ground state.", "The gap in r²SCAN is typically 20 to 30% too narrow, by our tests."], "values": {"filled_shells": {"Y 4d": {"electrons_per_atom": 1.2, "centre_eV": -2.95, "lower_mark_eV": -5.3, "upper_mark_eV": -1.1}, "Sc 3d": {"electrons_per_atom": 1.1, "centre_eV": -2.46, "lower_mark_eV": -5.1, "upper_mark_eV": -0.9}, "O 2p": {"electrons_per_atom": 4.7, "centre_eV": -2.57, "lower_mark_eV": -5.5, "upper_mark_eV": -0.5}}, "shares_within_0.3_eV_of_the_valence_band_top_percent": {"O 2p": 92, "Sc 3d": 3, "Y 4d": 2, "the rest": 2}, "shares_within_0.3_eV_of_the_conduction_band_bottom_percent": {"Sc 3d": 56, "O 2p": 23, "Y 4d": 14, "the rest": 8}, "shares_of_the_highest_filled_state_percent": {"O 2p": 96, "Sc 3d": 1, "Y 4d": 1, "the rest": 2}, "shares_of_the_lowest_empty_state_percent": {"Sc 3d": 61, "Y 4d": 20, "O 2p": 14, "the rest": 5}}, "structure": {"cell": {"a": 6.687, "b": 3.558, "c": 5.945, "beta": 96.06}, "sites": [["Y", "2a", 0, 0, 0], ["Sc", "2a", 0.3608, 0, 0.4551], ["O", "2a", 0.038, 0, 0.3874], ["O", "2a", 0.3278, 0, 0.0969], ["O", "2a", 0.5855, 0, 0.7637], ["O", "2a", 0.7762, 0, 0.6639]], "relaxed_in": "r²SCAN", "starting_structure": "a calculated one from the Alexandria database"}, "ground_state": {"method": "r²SCAN", "program": "our DFT code", "energy_above_hull_meV_per_atom": 76, "magnetic_order": "none"}, "run_times": {"this_property": ["Our DFT code, r²SCAN single point with density of states (6 atoms, 320 k-points, 3,240-point k-mesh for the density of states): 14 s on 16 vCPUs (AMD EPYC)."]}}